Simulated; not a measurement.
{"formula": "CsAlThTe4", "space_group": "P2_1/m", "property": "Bader charges", "method": {"name": "r²SCAN+rVV10, with Bader's analysis of the density", "program": "our DFT code", "known_error": "In our tests on over 100 crystals, our DFT code's and VASP's mean charges of an element differed by 0.01 e in the median, and by about 0.3 e at most, in perchlorates, where our DFT code's match a calculation with all the electrons."}, "notes": ["Sites are numbered by element in the order of the structure's list, and are given only where an element's atoms differ by 0.05 e or more.", "A Bader charge is not an oxidation state: in a salt it's usually smaller, and in an alloy it also counts how the atoms share the space.", "Our own script averages the atoms' charges, and gives any maximum of the density on a bond between two like atoms of a non-metal or metalloid to those atoms.", "The values leave out spin–orbit coupling.", "The remaining notes are on the crystal's structure and ground state.", "The gap in r²SCAN+rVV10 is typically 20 to 30% too narrow, by our tests.", "With spin–orbit coupling a gap in r²SCAN+rVV10 is usually too narrow, so it needn't be nearer the real one than the gap without."], "values": {"mean_charges_e": {"Cs": 0.8, "Al": 2.01, "Th": 2.06, "Te": -1.22}, "charges_of_unlike_sites_e": {"Te1": -1.22, "Te2": -1.26, "Te3": -1.19}, "mean_basin_volumes_Å3": {"Cs": 40.1, "Al": 7.6, "Th": 24.6, "Te": 47.8}}, "structure": {"cell": {"a": 7.185, "b": 7.588, "c": 10.325, "beta": 110.26}, "sites": [["Cs", "2e", 0.229, 0.25, 0.0513], ["Al", "2e", 0.7813, 0.25, 0.669], ["Th", "2e", 0.2318, 0.25, 0.5546], ["Te", "2e", 0.5523, 0.25, 0.4136], ["Te", "2e", 0.59, 0.25, 0.8387], ["Te", "4f", 0.0297, 0.5135, 0.7065]], "relaxed_in": "r²SCAN+rVV10", "starting_structure": "a calculated one from the Alexandria database"}, "ground_state": {"method": "r²SCAN+rVV10", "program": "our DFT code", "energy_above_hull_meV_per_atom": 17, "magnetic_order": "none"}, "run_times": {"this_property": ["Our DFT code, r²SCAN+rVV10 single point with Bader charges (14 atoms, 72 k-points): 30 s on 16 vCPUs (Intel Xeon)."]}}